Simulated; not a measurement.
{"formula": "Mg2AsN3", "space_group": "Cmc2_1", "property": "pair of antisites", "of": {"defect": "As and Mg on each other's sites", "charge": 0}, "method": {"name": "r²SCAN supercell, relaxed in a fixed cell", "program": "dft", "known_error": "It wasn't checked against measurement; in our tests larger cells changed it by up to 0.52 eV, and may change it by more where the two atoms aren't neighbours or leave their sites."}, "notes": ["Two nearby atoms of unlike elements, from among As and Mg, were exchanged in a supercell of 96 atoms that repeats every 11.5 Å, and all atoms were relaxed in the fixed cell.", "Only the neutral defect was calculated, though in a crystal with a gap a charged one may cost less.", "The remaining notes are on the crystal's structure and ground state.", "The gap in r²SCAN is typically 20 to 30% too narrow, by our tests."], "values": {"energy_to_exchange_two_nearby_atoms_eV": 3.71}, "structure": {"cell": {"a": 9.93, "b": 5.745, "c": 5.036}, "sites": [["Mg", "8b", 0.1661, 0.163, 0], ["As", "4a", 0, 0.3334, 0.5005], ["N", "4a", 0, 0.3675, 0.8674], ["N", "8b", 0.1494, 0.1884, 0.4138]], "relaxed_in": "r²SCAN", "starting_structure": "a calculated one, made by putting other elements into a structure from the Materials Project or the Crystallography Open Database and relaxing it with the learned potential PET-OMat"}, "ground_state": {"method": "r²SCAN", "program": "dft", "energy_above_hull_meV_per_atom": 0, "magnetic_order": "none"}, "notes_on_the_results": {"notes": ["The cheapest pair is As–Mg (3.32 Å), whose exchange takes 3.71 eV.", "The mean distance to the atoms that were nearest to each site goes from 1.80 to 2.02 Å with Mg on As's site (4 N, which end at 1.96 to 2.12 Å) and from 2.09 to 1.85 Å with As on Mg's site (4 N, which end at 1.72 to 1.94 Å). The distances that shorten by 0.4 Å or more, to under 3.6 Å, are 2 N–N from 3.50 to 3.00 Å.", "The crystal's gap in r²SCAN is 3.26 eV, and the swap leaves 6.0 electrons in it, about 0.6 eV above the valence band (from 0.4 to 0.9 eV in this cell). Its empty levels lie down to about 0.1 eV under the conduction band, and further filled levels lie up to about 0.3 eV above the valence band.", "A learned potential (PET-OMat) gave DFT its first guesses, and found no other low minimum by pushing the atoms around this pair, leaving aside any in which it goes back. Also relaxed: As–Mg (3.29 Å), 0.03 eV higher; As–Mg (3.33 Å), 0.89 eV higher; As–Mg (3.16 Å), 0.95 eV higher."]}, "run_times": {"this_property": ["The learned potential PET-OMat, relaxations of a supercell with an antisite pair (96 atoms, 4 defect positions): 63 s on 16 vCPUs (AMD EPYC).", "r²SCAN relaxation in a fixed cell, 5 runs (96 atoms, 4 k-points): from 24 s (5 steps) to 30 s (7 steps) on 16 vCPUs (AMD EPYC), summing to 2.3 min.", "r²SCAN single point, 10 runs (96 atoms): from 24 s (4 k-points, spin-polarised) to 57 s (16 k-points) on 16 vCPUs (AMD EPYC), summing to 6.0 min.", "r²SCAN single point, 2 runs (12 atoms): 6 s (32 k-points) and 10 s (128 k-points) on 4 vCPUs (AMD EPYC).", "Together these used 2.5 vCPU-hours.", "Its runs, timed or not, include those on the perfect crystal."]}}